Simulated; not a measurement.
{"formula": "AgCu2F5", "space_group": "Cmcm", "property": "effective masses", "method": {"name": "r²SCAN without spin–orbit coupling or phonons, as the bare bands' conductivity masses, averaged over each edge's carriers at 300 K", "program": "The DFT code and BoltzTraP2 26.3.1"}, "notes": ["A carrier's mass is the harmonic mean over directions.", "The distance to the next band is the least at one k-point, among the states within 0.1 eV of the edge.", "The moments are held in their order, which a real crystal may have lost at 300 K. Another order, even of nearly the same energy, can halve or double a heavy mass.", "Values are capped at 50 mₑ. A heavier mass is only rough, and the interpolation's noise can make it far too light.", "The remaining notes are on the crystal's structure and ground state.", "r²SCAN can choose the wrong magnetic order, or give one to a crystal that really has none."], "caution": "Some of these results are doubtful; see the notes after them.", "values": {"electron_mass_mₑ": 4.6, "electron_masses_by_direction_mₑ": {"along c": 2.8, "along a": 3.5, "along b": "over 50"}, "electron_density_of_states_mass_mₑ": 6.6, "effective_density_of_conduction_states_at_300_K_per_cm3": 4.3e+20, "distance_to_the_next_conduction_band_of_its_spin_eV": 0.01, "hole_mass_mₑ": 4.3, "hole_masses_by_direction_mₑ": {"along a": 1.5, "along c": "over 50", "along b": "over 50"}, "hole_density_of_states_mass_mₑ": 15, "effective_density_of_valence_states_at_300_K_per_cm3": 1.4e+21, "distance_to_the_next_valence_band_of_its_spin_eV": 0.0}, "structure": {"cell": {"a": 3.806, "b": 10.816, "c": 9.932}, "sites": [["Ag", "4c", 0.5, 0.0788, 0.25], ["Cu", "8f", 0, 0.1365, 0.567], ["F", "4c", 0, 0.8124, 0.25], ["F", "8f", 0, 0.0717, 0.1093], ["F", "8f", 0, 0.3449, 0.0559]], "relaxed_in": "r²SCAN", "starting_structure": "a calculated one from the Alexandria database"}, "ground_state": {"method": "r²SCAN", "program": "dft", "energy_above_hull_meV_per_atom": 38, "magnetic_order": "antiferromagnetic"}, "notes_on_the_results": {"notes": ["Electrons: 2.82 mₑ along c, 3.46 along a and 77 along b, with a harmonic mean of 4.57. Their density-of-states mass, with all bands and valleys, is 6.62 mₑ. At the edge's own wavevector, the next band of its spin lies 0.12 eV higher. Among the states within 0.1 eV of the edge, that vertical distance falls to about 0.01 eV.", "Holes: 1.46 mₑ along a, 85 along c and over 3800 along b, with a harmonic mean of 4.32. Their density-of-states mass, with all bands and valleys, is 14.7 mₑ. At the edge's own wavevector, the next band of its spin lies 0.03 eV lower. Among the states within 0.1 eV of the edge, that vertical distance falls to zero.", "The gap of these bands, 0.76 eV, is well under HSE06's, 3.14, but HSE06 can overstate the gaps of such compounds, so either may be the nearer.", "The magnetic cell is twice as large as the crystal's primitive cell. That folds the bands, so the next band can be the same one, brought from another wavevector.", "The remaining notes are on the crystal's structure and ground state.", "The crystal's relaxation moved far from the starting structure.", "Without a U, the gap in r²SCAN of a compound with moments on an open d shell can be several times too narrow."], "on_the_method": {"known_error": "We have no test on magnets or on bands as narrow as its electrons' and holes', whose masses depend strongly on the functional, and whose real carriers often hop as small polarons."}}, "run_times": {"this_property": ["r²SCAN single point with band energies, 10 runs (32 atoms, 108 k-points, spin-polarised): from 33 s (bands at 1 k-point) to 2.1 min (bands at 160 k-points) on 16 vCPUs, summing to 14 min.", "BoltzTraP2, band interpolation and Boltzmann transport (32 atoms, 16 bands, 567 irreducible k-points): 7 s on 4 vCPUs (AMD EPYC).", "Together these used 3.8 vCPU-hours."]}}